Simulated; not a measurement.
{"formula": "Co5Pt", "space_group": "P4/mmm", "property": "Bader charges", "method": {"name": "r²SCAN, with Bader's analysis of the density", "program": "our DFT code", "known_error": "In our tests on over 100 crystals, our DFT code's and VASP's mean charges of an element differed by 0.01 e in the median, and by about 0.3 e at most, in perchlorates, where our DFT code's match a calculation with all the electrons."}, "notes": ["Sites are numbered by element in the order of the structure's list, and are given only where an element's atoms differ by 0.05 e or more.", "A Bader charge is not an oxidation state: in a salt it's usually smaller, and in an alloy it also counts how the atoms share the space.", "Our own script averages the atoms' charges, and gives any maximum of the density on a bond between two like atoms of a non-metal or metalloid to those atoms.", "Electrons between the atoms, as in an electride, count as an atom's unless the density has a maximum there.", "The values leave out spin–orbit coupling.", "The remaining notes are on the crystal's structure and ground state.", "r²SCAN puts the magnetic metals Cr, Fe and Co too low in energy beside many of their compounds, so one that has been made can seem unstable, most of all where that element is among its competing phases.", "r²SCAN can give a metal moments that are too large, or that the real one lacks, and can choose the wrong order."], "caution": "The crystal's structure or ground state is in some doubt; see the notes after the results.", "values": {"mean_charges_e": {"Co": 0.11, "Pt": -0.53}, "charges_of_unlike_sites_e": {"Co1": 0.01, "Co2": 0.28, "Co3": -0.02}, "mean_basin_volumes_Å3": {"Co": 10.8, "Pt": 16.1}}, "structure": {"cell": {"a": 2.612, "c": 10.304}, "sites": [["Co", "1a", 0, 0, 0], ["Co", "2g", 0, 0, 0.3145], ["Co", "2h", 0.5, 0.5, 0.1579], ["Pt", "1d", 0.5, 0.5, 0.5]], "relaxed_in": "r²SCAN", "starting_structure": "a calculated one from the Alexandria database"}, "ground_state": {"method": "r²SCAN", "program": "our DFT code", "energy_above_hull_meV_per_atom": 73, "magnetic_order": "ferromagnetic"}, "notes_on_the_results": {"notes": ["The remaining notes are on the crystal's structure and ground state.", "Another structure of this formula, one from Alexandria in space group P-62m, lies 26 meV per atom below the crystal."]}, "run_times": {"this_property": ["Our DFT code, r²SCAN single point with Bader charges (6 atoms, 1,568 k-points, spin-polarised): 72 s on 4 vCPUs (AMD EPYC)."]}}